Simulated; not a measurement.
{"formula": "Rb2Au2ZrTe4", "space_group": "C222", "property": "band gap", "method": {"name": "HSE06, without phonons or spin–orbit coupling, but for the values that name the coupling", "program": "dft", "known_error": "In our tests on 150 semiconductors to which it gave 1 to 4 eV, HSE06 missed the measured gap by 0.3 eV on average, and was up to about 1 eV too narrow in ionic ones."}, "notes": ["The change that spin–orbit coupling makes to the gap is from HSE06 made self-consistent with it.", "Coordinates of k are in the reciprocal axes of the conventional cell."], "values": {"band_gap_eV": 1.78, "gap_type": "indirect", "valence_top_at": "zone-boundary point k = (0, 0, 0.5)", "conduction_bottom_at": "zone-boundary point k = (0, 1, 0)", "least_direct_gap_eV": 1.98, "least_direct_gap_at": "zone-boundary point k = (0, 0, 0.5)", "band_gap_with_spin_orbit_eV": 1.79, "least_direct_gap_with_spin_orbit_eV": 1.97}, "structure": {"cell": {"a": 6.363, "b": 14.767, "c": 6.357}, "sites": [["Rb", "4k", 0.25, 0.25, 0.2529], ["Au", "2a", 0, 0, 0], ["Au", "2c", 0.5, 0, 0.5], ["Zr", "2b", 0, 0.5, 0], ["Te", "8l", 0.2496, 0.39, 0.7509]], "relaxed_in": "r²SCAN+rVV10", "starting_structure": "a calculated one from the Open Quantum Materials Database"}, "ground_state": {"method": "r²SCAN+rVV10", "program": "dft", "energy_above_hull_meV_per_atom": 3, "band_gap_eV": 1.4, "band_gap_with_spin_orbit_eV": 1.4, "magnetic_order": "none"}, "run_times": {"this_property": ["HSE06 single point with band energies, 2 runs (9 atoms): 21 s (3×3×3 k-mesh, bands at 2 k-points) and 42 s (75 k-points, bands at 7 k-points) on 16 vCPUs (AMD EPYC).", "HSE06+SOC single point with band energies (9 atoms, 3×3×3 k-mesh, bands at 2 k-points): 85 s on 32 vCPUs (AMD EPYC).", "Together these used 62 vCPU-minutes."]}}